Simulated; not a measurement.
{"formula": "VPd9Sb2", "space_group": "P4/mmm", "property": "magnetic ground state among collinear orders", "method": {"name": "r²SCAN", "program": "dft", "known_error": "On metals of V to Ni other than oxides and halides in our tests, it told rightly whether a magnet has a net moment or is an antiferromagnet in 82 of 96, made strong magnets' net moments 14% too large on average, and gave moments to 13 of 22 that have no magnetic order. Its competing phases and elements may have used any of our builds. Put on one zero, their energies agreed within 0.13 meV per atom in nine of ten, but about one magnetic run in fifty ended in another state."}, "notes": ["The moments are spins alone, and a site's is that within a sphere whose radius is about 0.4 of its atom's shortest bond.", "The values with spin–orbit coupling rest on a further run, with no atom moved and the spins started along c. All the others leave it out.", "Plain r²SCAN's moments in the antiferromagnetic metals that we tested were about right where the measured ones are large, but 1 to 2 μB too high where those are about 2 μB or less. Plain r²SCAN also gives moments, small or large, to many metals that have no magnetic order."], "caution": "Some of these results are doubtful; see the notes after them.", "structure": {"cell": {"a": 3.977, "c": 11.907}, "sites": [["V", "1a", 0, 0, 0], ["Pd", "1c", 0.5, 0.5, 0], ["Pd", "2e", 0, 0.5, 0.5], ["Pd", "2h", 0.5, 0.5, 0.3309], ["Pd", "4i", 0, 0.5, 0.1586], ["Sb", "2g", 0, 0, 0.328]], "relaxed_in": "r²SCAN", "starting_structure": "a calculated one from the Alexandria database"}, "values": {"magnetic_order": "antiferromagnetic", "kind_of_order_is_decided_in_this_method": true, "net_moment_μB_per_formula_unit": 0.0, "site_moments_μB": {"V": [1.91, -1.91]}, "with_spin_orbit": {"sizes_of_spin_moments_μB": {"V": 1.91}}, "without_it_on_the_same_k_points": {"sizes_of_spin_moments_μB": {"V": 1.92}}, "list_of_orders": [{"order": "the ground state's order (spins opposed in all of the V–V pairs at 3.98 Å and all at 11.91 Å)", "energy_meV_per_magnetic_atom": -13.8}, {"order": "spins opposed in all of the V–V pairs at 3.98 Å and none at 11.91 Å", "energy_meV_per_magnetic_atom": -5.6}, {"order": "parallel spins", "energy_meV_per_magnetic_atom": 0}, {"order": "spins opposed in none of the V–V pairs at 3.98 Å and all at 11.91 Å", "energy_meV_per_magnetic_atom": 19.2}]}, "ground_state": {"method": "r²SCAN", "program": "dft", "energy_above_hull_meV_per_atom": 44}, "notes_on_the_results": {"notes": ["By their coarse meshes of k-points, the list's energies can be several meV off.", "Spins are opposed in all of the V–V pairs at 3.98 Å and in none at 5.62 Å. The spins form alternating (111) layers, 2.7 Å apart.", "This is the lowest state found from seven collinear starts. The list's distances and energies, per V, are from rougher runs with fewer k-points, on the structure relaxed from parallel spins. With the full k-points, and relaxed only where that promised a gain, this state lies 16.9 meV per V below parallel spins. Relaxing this order promised next to no gain, so its structure is the one to which the parallel start relaxed. The list leaves out further states, from +48 up."]}}